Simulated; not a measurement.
{"formula": "ErCrTeO6", "space_group": "P-31c", "property": "magnetic ordering temperature, exchange couplings and magnons", "method": {"name": "r²SCAN+U (U = 1 eV on Cr) fit to collinear orders' energies, with a classical Monte Carlo", "program": "Our DFT code and UppASD 6.0.2", "known_error": "On oxides and fluorides with a U it was mostly too low, and came within a quarter of the measured ordering temperature for 7 of 9 in our first test but only 1 of 11 in a second, where it gave 0.1 to 2 times the measured one, and it was far too high for a ferromagnetic iodide."}, "notes": ["These values belong to the calculated collinear order, which may well not be the real one, and another order would have others.", "The couplings are from the energies of collinear orders, with the relaxed crystal held. 10 runs were made, in cells of up to 36 atoms. The k-meshes have 24 to 48 points.", "The model leaves out anisotropy, which can hold a collinear order against a small gain.", "The Curie–Weiss temperature is much rougher than an ordering temperature, and can have the wrong sign where couplings compete.", "A coupling's neighbours are the number of such pairs that an atom of its first site has, on average.", "With the same couplings, quantum spins S would have mean-field and Curie–Weiss temperatures (S + 1)/S times as large as these classical ones.", "With a U the couplings and magnons may still be too strong. Classical spins order too low, which can hide that in the temperature.", "The values leave out spin–orbit coupling.", "The remaining notes are on the crystal's structure and ground state.", "Er is calculated as trivalent, with its 4f electrons held in the core, so their moment and levels are left out. Its PAW file is pslibrary's, regenerated with an added f projector that was set by agreement with VASP.", "In our tests on oxides, the gap in r²SCAN with a U missed measured ones by 0.5 eV on average, and was about as often too wide as too narrow.", "The ground state's values with spin–orbit coupling are our DFT code's without it, plus the changes that VASP finds in r²SCAN+U, since our DFT code can't add it with our PAW files that hold 4f electrons in the core.", "r²SCAN+U can choose the wrong magnetic order, or give one to a crystal that really has none."], "caution": "Some of these results are doubtful; see the notes after them.", "structure": {"cell": {"a": 5.108, "c": 9.597}, "sites": [["Er", "2b", 0, 0, 0], ["Cr", "2c", "1/3", "2/3", 0.25], ["Te", "2d", "2/3", "1/3", 0.25], ["O", "12i", 0.009, 0.3633, 0.639]], "relaxed_in": "r²SCAN+U (U = 1 eV on Cr)", "starting_structure": "a calculated one from the Materials Project"}, "values": {"neel_temperature_without_4f_moments_K": null, "mean_field_temperature_without_4f_moments_K": null, "curie_weiss_temperature_without_4f_moments_K": -32, "model_keeps_the_order": false, "magnon_bandwidth_meV": null, "mean_spins_with_what_they_induce_μB": {"Cr": 3.0}, "chief_couplings": [{"pair": "Cr–Cr", "distance_Å": 5.11, "neighbours": 6, "spins": "67% opposed", "J_meV": -1.42}, {"pair": "Cr–Cr", "distance_Å": 5.63, "neighbours": 6, "spins": "33% opposed", "J_meV": 0.05}, {"pair": "Cr–Cr", "distance_Å": 7.6, "neighbours": 6, "spins": "opposed", "J_meV": -0.01}]}, "ground_state": {"method": "r²SCAN+U", "program": "our DFT code", "energy_above_hull_meV_per_atom": 0, "magnetic_order_without_4f_moments": "antiferromagnetic"}, "notes_on_the_results": {"notes": ["They are fitted to E = −Σ J e·e over pairs of unit vectors, so a positive J favours parallel spins. There are 3 couplings, out to 7.6 Å, which take in those of longer bonds. The fit misses the energies by 0.00 meV per spin, where those energies span 5.8 meV per spin. The 4f spins of Er are left out, since those electrons are held in the core. So these results are for the other spins alone. In the real crystal the 4f spins couple to those, which can change the order, its temperature and its magnons, most where the other spins' own couplings are weak.", "All of one atom's couplings add up to: Cr +2.96 meV. In such a sum each counts as positive where it favours this order. In the model, parallel spins lie 5.6 meV per spin above this order, with the structure held.", "Cooled in UppASD, the model ends in a spiral or canted state, 0.64 meV per spin below this order. That gain is 30.3% of the cooled state's energy. In that state the Cr–Cr pairs at 5.11 Å that are parallel in this order have a mean cosine of −0.50, and the Cr–Cr pairs at 5.11 Å that are opposed in this order have a mean cosine of −0.50.", "In a classical Monte Carlo (UppASD) the cooled state orders at 4.5 K, against 16 K in mean field. Since that state isn't the collinear order that was calculated, neither of its temperatures is given as a value. In two directions or three the order has next to no stiffness against a slow twist, since its couplings are weak there, or cancel. The Monte Carlo's figure then rests on what little holds the order together, and on the shape of the sample that was simulated, so it isn't given as a value. Whether and where the real crystal orders would also depend on quantum fluctuations and on the anisotropy, which is left out.", "The remaining notes are on the crystal's structure and ground state.", "Learned potentials relaxed some other structures of this formula and put them higher, and DFT didn't calculate them, so one may still be lower."]}, "run_times": {"this_property": ["Our DFT code, r²SCAN+U single point, 8 runs (36 atoms, spin-polarised): from 10 s to 25 s (both of those: 24 k-points) on 16 vCPUs (AMD EPYC), summing to 2.1 min.", "Our DFT code, r²SCAN+U single point, 2 runs (18 atoms, 48 k-points, spin-polarised): 15 to 21 s each on 4 vCPUs (AMD EPYC).", "UppASD, classical Heisenberg Monte Carlo temperature scan with the model's ground state (4 spins and 36 couplings per cell, supercells of some thousands of spins): 86 s on 16 vCPUs (Intel Xeon).", "Together these used 59 vCPU-minutes."]}}